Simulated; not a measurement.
{"formula": "Mg5MnCl12", "space_group": "C2/m", "property": "refractive index and optical absorption", "method": {"name": "r²SCAN+U+rVV10 by independent particles, moved to HSE06's gap, without excitons, local fields, phonons or spin–orbit coupling", "program": "dft", "known_error": "We have no test on magnets, and in our tests on 54 other crystals with direct gaps over 1.2 eV, it missed the refractive index measured below the gap by 3% on average."}, "notes": ["In a magnet one shift for all transitions is crude, and those within an ion's own shell, which colour many such crystals, are missing. Local fields would lower the index and the absorption most for light polarised perpendicular to its layers. In our tests on four layered semiconductors, that index less the one within the layers was 0.2 to 0.6 too high, so a large birefringence may be half the real one, and a small one many times too small or of the wrong sign.", "The onsets share the error of HSE06's gap. We have no test on such salts of divalent manganese, and in our tests on ten ionic halides without moments, to which it gave 4 to 6 eV, HSE06 was 1.1 to 2.6 eV narrower than the measured band gap.", "The remaining notes are on the crystal's structure and ground state.", "In our tests on five chlorides and bromides, the gap in r²SCAN with a U was up to 1.5 eV too narrow.", "r²SCAN+U+rVV10 can choose the wrong magnetic order, or give one to a crystal that really has none."], "caution": "The crystal's structure or ground state is in some doubt; see the notes after the results.", "values": {"refractive_index_at_long_wavelengths": 1.73, "electronic_permittivity": 2.98, "refractive_index_at_589_nm": 1.75, "refractive_index_at_589_nm_by_polarisation": {"perpendicular to the ab plane": 1.73, "along b": 1.76, "along a": 1.76}, "birefringence_at_long_wavelengths": 0.028, "birefringence_at_589_nm": 0.03, "abbe_number": 50, "onset_of_direct_absorption_at_1_per_μm_eV": 6.41, "onset_above_band_gap_eV": 0.83, "onset_of_direct_absorption_at_10_per_μm_eV": 7.28, "direct_absorption_at_589_nm_per_μm": 0, "efficiency_of_an_ideal_solar_cell_0.5_μm_thick_by_direct_absorption_percent": 0.0}, "structure": {"cell": {"a": 6.294, "b": 10.902, "c": 11.847, "beta": 100.19}, "sites": [["Mg", "2a", 0, 0, 0], ["Mg", "4g", 0, 0.3334, 0], ["Mg", "4h", 0, 0.1667, 0.5], ["Mn", "2d", 0, 0.5, 0.5], ["Cl", "4i", 0.2012, 0, 0.6184], ["Cl", "4i", 0.3724, 0, 0.1171], ["Cl", "8j", 0.1278, 0.1666, 0.8831], ["Cl", "8j", 0.2085, 0.3309, 0.6184]], "relaxed_in": "r²SCAN+U+rVV10 (U = 1.7 eV on Mn)", "starting_structure": "a calculated one from the Alexandria database"}, "ground_state": {"method": "r²SCAN+U+rVV10", "program": "dft", "energy_above_hull_meV_per_atom": 1, "magnetic_order": "ferromagnetic", "kind_of_order_is_decided_in_this_method": false}, "notes_on_the_results": {"notes": ["Every transition is moved up by 0.69 eV, which makes the least direct gap 6.05 eV, as in HSE06. The band gap in HSE06 is 5.58 eV, and without phonons nothing is absorbed between the two. The calculated cell is nearly 3 copies of a smaller one, whose bands it folds together, so the least direct gap here may be an indirect gap of that smaller cell.", "The transition across r²SCAN+U+rVV10's least direct gap, at Γ in this cell's folded zone, is forbidden or nearly so: its Kane energy 2|p|²/m is under 0.01 eV. The first transition at that point whose mean Kane energy is 1 eV or more lies 0.79 eV higher.", "Direct absorption that is under 1 per μm, but can still matter in a thick piece, begins at the least direct gap of 6.05 eV.", "The polarisations' onsets lie close together: their spread, from where one reaches 1 per μm to where all do, is 0.07 eV.", "Up to 13 eV, the mean ε₂, smoothed by 0.1 eV, has peaks of 6.5 at 9.9 eV and 5.8 at 11.7 eV.", "The remaining notes are on the crystal's structure and ground state.", "The magnetic order is undecided, since the lowest states are too close to rank with confidence."]}, "run_times": {"this_property": ["HSE06 single point with band energies (18 atoms, 12 k-points, bands at 7 k-points, spin-polarised): 26 s on 16 vCPUs (Intel Xeon).", "r²SCAN+U+rVV10 single point with independent-particle optics (18 atoms, 96 k-points, 157 bands, k·p interpolation between the k-points, spin-polarised): 50 s on 16 vCPUs (AMD EPYC).", "r²SCAN+U+rVV10 single point with independent-particle optics (18 atoms, 96 k-points, 1 k-point for the optics, 49 empty bands, spin-polarised): 73 s on 16 vCPUs (Intel Xeon).", "Together these used 40 vCPU-minutes."]}}